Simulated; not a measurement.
{"formula": "Ba2CaGa2O6", "space_group": "I4/mmm", "property": "spin–orbit splittings at the band edges", "method": {"name": "r²SCAN with spin–orbit coupling", "program": "dft", "known_error": "In our tests on 11 semiconductors with no atom heavier than tellurium, r²SCAN's split-off energies were typically 5% under the measured ones (in Carrier and Wei, arXiv:cond-mat/0403409), while its gaps are usually too narrow, and its spin splittings have had only one test against measurement (Sakano et al., arXiv:1205.3005)."}, "notes": ["The bands, and so the gap, were made self-consistent with spin–orbit coupling, with no atom moved.", "The crystal has an inversion, which with time reversal keeps every level twofold, so no band's spins are split.", "Coordinates of k are in the reciprocal axes of the conventional cell.", "The remaining notes are on the crystal's structure and ground state.", "The gap in r²SCAN is typically 20 to 30% too narrow, by our tests."], "structure": {"cell": {"a": 3.892, "c": 20.43}, "sites": [["Ba", "4e", 0, 0, 0.1782], ["Ca", "2a", 0, 0, 0], ["Ga", "4e", 0, 0, 0.4062], ["O", "4e", 0, 0, 0.3133], ["O", "8g", 0, 0.5, 0.0748]], "relaxed_in": "r²SCAN", "starting_structure": "a calculated one from the Open Quantum Materials Database"}, "values": {"r²SCAN_gap_without_the_coupling_eV": 1.79, "r²SCAN_gap_with_the_coupling_eV": 1.79, "valence_top_at": "near k = (0.5, 0.5, 0.04)", "conduction_bottom_at": "Γ", "valence_spin_splitting_meV": 0, "valence_spin_splitting_coefficient_α_eV_Å": 0, "conduction_spin_splitting_meV": 0, "conduction_spin_splitting_coefficient_α_eV_Å": 0}, "ground_state": {"method": "r²SCAN", "program": "dft", "energy_above_hull_meV_per_atom": 65, "magnetic_order": "none"}, "notes_on_the_results": {"notes": ["Without the coupling, neither edge is a threefold level that lies clear of the other bands, so no split-off energy is given."]}, "run_times": {"this_property": ["r²SCAN+SOC single point with band energies (11 atoms, 64 k-points, with a search for the band edges over many further k-points): 13 s on 16 vCPUs (AMD EPYC)."]}}